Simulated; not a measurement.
{"formula": "Cs2CuAuF8", "space_group": "Immm", "property": "Bader charges", "method": {"name": "r²SCAN+U (U = 3 eV on Cu), with Bader's analysis of the density", "program": "our DFT code", "known_error": "In our tests on over 100 crystals, our DFT code's and VASP's mean charges of an element differed by 0.01 e in the median, and by about 0.3 e at most, in perchlorates, where our DFT code's match a calculation with all the electrons."}, "notes": ["A Bader charge is not an oxidation state: in a salt it's usually smaller, and in an alloy it also counts how the atoms share the space.", "Our own script averages the atoms' charges, and gives any maximum of the density on a bond between two like atoms of a non-metal or metalloid to those atoms.", "The values leave out spin–orbit coupling.", "The remaining notes are on the crystal's structure and ground state.", "r²SCAN+U puts Cu's and Ag's filled d levels too high, so such a compound's gap is typically 1 to 2 eV too narrow, and can close.", "With spin–orbit coupling a gap in r²SCAN+U is usually too narrow, so it needn't be nearer the real one than the gap without."], "values": {"mean_charges_e": {"Cs": 0.95, "Cu": 1.56, "Au": 1.53, "F": -0.62}, "mean_basin_volumes_Å3": {"Cs": 32.9, "Cu": 9.4, "Au": 20.3, "F": 14.7}}, "structure": {"cell": {"a": 5.322, "b": 6.442, "c": 12.495}, "sites": [["Cs", "4i", 0, 0, 0.2196], ["Cu", "2b", 0, 0.5, 0.5], ["Au", "2d", 0.5, 0, 0.5], ["F", "4g", 0, 0.2008, 0], ["F", "4j", 0.5, 0, 0.345], ["F", "8l", 0, 0.3093, 0.3993]], "relaxed_in": "r²SCAN+U (U = 3 eV on Cu)", "starting_structure": "a calculated one, made by putting other elements into a structure from the Materials Project or the Crystallography Open Database and relaxing it with the learned potential PET-OMat"}, "ground_state": {"method": "r²SCAN+U", "program": "our DFT code", "energy_above_hull_meV_per_atom": 35, "magnetic_order": "none"}, "run_times": {"this_property": ["Our DFT code, r²SCAN+U single point with Bader charges (12 atoms, 200 k-points): 65 s on 4 vCPUs (Intel Xeon)."]}}